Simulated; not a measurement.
{"material": "CuS₂ on InAs(110)", "family": "metallic compounds on III–V and II–VI semiconductors", "design": {"semiconductor": "InAs", "face": "(110)", "contact": "CuS2"}, "name": "CuS₂ on InAs(110)", "semiconductor": "InAs", "semiconductor_face": "(110)", "contact": "CuS2", "contact_structure": "relaxed from COD 9000742", "contact_space_group": "Pa-3", "spin": "none, so any magnetic order is left out", "terminating_element": null, "segregated_element": null, "method": "Periodic cells of alternating semiconductor and contact, each with two interfaces and its own orientation of the contact, which takes the strain. The learned potential PET-MAD chose each cell's endings and arrangement. Our DFT code then relaxed all but the semiconductor's middle in r²SCAN (PAW, 480 eV). A barrier joins r²SCAN's Fermi level to the bulk's HSE06 band edges through the electrostatic potential in that middle, with spin–orbit coupling in the valence edge. It and the interface energy are means of the cell's two interfaces. The interface energy is against the bulk semiconductor and the strained contact, whose strain energy is the learned potential's, at the chemical potentials given, which are in the middle of any range that is left free, and against the pure element for any added atoms. That with no reservoir has each cell at the potentials that favour it least, of those that the two crystals allow. A relaxation has settled once its forces are under 0.12 eV/Å and the next step promises under 0.03 eV, or once they are under 0.35 eV/Å and two steps have gained under 0.03 eV.", "check_against_measurements": {"summary": "This method failed its comparison with measurements on such contacts. Against 47 published barriers of cleanly laid contacts on III–V crystals, nearly all pure metals and two on an antimony-covered face, it was 0.30 eV off (root mean square), and 0.19 eV too low on average. The difference between two contacts on one crystal was 0.22 eV off, which is worse than the 0.17 eV of predicting none, though the difference between two semiconductors under one metal did beat that. These compounds, the ordered alloys and interface energies are unchecked. So these values are this method's, and aren't known to be a real contact's.", "properties": {}}, "notes": ["arsenic's chemical potential is against its layers as r²SCAN relaxed them, which lie much further apart than in grey arsenic", "every interface is clean and at 0 K; the search lets the outer 3 to 4 Å of each crystal mix, which for a reactive metal can take up most or all of the contact, as that may be only 11 Å thick", "the search is short and can miss the lowest arrangement, and the barriers have no image lowering or band bending", "the k-mesh is shifted to leave out the zone's centre, so states at a band's very edge aren't sampled; a negative barrier means that the Fermi level lies in the band, and its size is rough", "VASP supplied the band edges' small steps from the k-mesh to the true extrema, and the spin–orbit shift"], "caution": "Some of these results are doubtful; see the notes after them.", "electron_barrier_eV": -0.44, "hole_barrier_eV": 0.69, "hse06_band_gap_eV": 0.25, "interface_energy_J_per_m2": 0.01, "interface_energy_with_no_reservoir_J_per_m2": 0.23, "values_are": "means over the cells", "cells_without_a_result": 0, "barrier_standard_error_eV": 0.07, "barrier_standard_error_is": "from the 0.14 eV by which such a contact's cells usually scatter", "chemical_potentials_against_the_elements_eV": {"In": -0.39, "As": -0.39, "Cu": -0.28, "S": -0.14}, "cells": [{"contact_face": "(201)", "contact_strains_percent": [5.6, 0.2], "area_angstrom2": 79.1, "formula": "As33Cu22In38S41", "electron_barrier_eV": -0.4, "hole_barrier_eV": 0.65, "interface_energy_J_per_m2": -0.12, "rough_electron_barriers_at_the_semiconductors_upper_and_lower_faces_from_the_field_in_its_middle_eV": [-0.55, -0.24], "k_mesh": [4, 2, 1], "largest_force_eV_per_angstrom": 0.106, "relaxation_settled": true, "thickest_mixed_layer_angstrom": 1.0, "contact_atoms": 63, "contact_atoms_over_3.6_angstrom_from_the_semiconductors": 42, "structure_from_the_learned_potential": {"lattice_angstrom": [[0.0, 6.108, 0.0], [-12.957, 0.0, 0.0], [-4.737, 0.06, 39.7]], "species": ["S", "S", "Cu", "Cu", "S", "S", "Cu", "S", "S", "Cu", "Cu", "S", "Cu", "S", "In", "S", "In", "S", "As", "In", "As", "In", "As", "In", "In", "As", "As", "As", "In", "In", "As", "In", "In", "As", "In", "As", "In", "As", "In", "As", "In", "As", "In", "As", "In", "As", "In", "As", "In", "As", "In", "As", "In", "As", "In", "As", "In", "As", "In", "As", "In", "As", "In", "As", "In", "As", "In", "As", "In", "As", "In", "As", "In", "As", "In", "As", "In", "As", "In", "As", "As", "In", "In", "As", "S", "In", "In", "S", "S", "In", "Cu", "S", "Cu", "S", "S", "S", "Cu", "S", "S", "Cu", "Cu", "S", "S", "Cu", "S", "S", "Cu", "Cu", "S", "S", "S", "S", "Cu", "Cu", "S", "S", "S", "S", "Cu", "Cu", "S", "S", "S", "S", "Cu", "Cu", "S", "S", "S", "S", "Cu", "Cu", "S", "S"], "cartesian_positions_angstrom": [[-12.086, 4.455, -17.282], [-8.485, 5.372, -17.271], [-7.687, 1.844, -17.198], [-1.467, 4.87, -16.934], [-6.945, 4.148, -16.805], [-1.428, 2.662, -15.982], [-4.679, 1.155, -16.021], [-3.53, 5.428, -15.831], [-10.87, 1.503, -15.749], [-11.951, 5.728, -15.4], [-9.051, 0.259, -15.31], [-6.791, 1.206, -15.209], [-2.763, 2.54, -14.216], [-4.118, 4.37, -14.069], [-6.603, 3.358, -14.033], [-12.878, 4.563, -13.792], [-10.906, 3.046, -13.791], [-8.806, 4.667, -13.76], [-2.122, 1.568, -12.163], [-4.228, 0.064, -11.866], [-6.404, 1.644, -11.875], [-0.017, 6.116, -11.824], [-10.789, 1.507, -11.707], [-8.566, 0.116, -11.707], [-2.171, 2.972, -9.873], [-4.302, 4.558, -9.78], [-0.041, 4.562, -9.701], [-8.6, 4.579, -9.658], [-10.804, 3.113, -9.621], [-6.45, 3.04, -9.644], [-2.166, 1.56, -7.61], [-4.275, 6.084, -7.582], [-0.04, 6.107, -7.554], [-10.811, 1.513, -7.53], [-8.634, 0.021, -7.525], [-6.448, 1.498, -7.526], [-10.797, 3.054, -5.399], [0.0, 4.581, -5.399], [-6.478, 3.054, -5.399], [-8.638, 4.581, -5.399], [-2.16, 3.054, -5.399], [-4.319, 4.581, -5.399], [-8.638, 0.0, -3.239], [-10.797, 1.527, -3.239], [-4.319, 0.0, -3.239], [-6.478, 1.527, -3.239], [0.0, 0.0, -3.239], [-2.16, 1.527, -3.239], [-6.478, 3.054, -1.08], [-8.638, 4.581, -1.08], [-2.16, 3.054, -1.08], [-4.319, 4.581, -1.08], [-10.797, 3.054, -1.08], [0.0, 4.581, -1.08], [-4.319, 0.0, 1.08], [-6.478, 1.527, 1.08], [0.0, 0.0, 1.08], [-2.16, 1.527, 1.08], [-8.638, 0.0, 1.08], [-10.797, 1.527, 1.08], [-2.16, 3.054, 3.239], [-4.319, 4.581, 3.239], [-10.797, 3.054, 3.239], [0.0, 4.581, 3.239], [-6.478, 3.054, 3.239], [-8.638, 4.581, 3.239], [0.0, 0.0, 5.399], [-2.16, 1.527, 5.399], [-8.638, 0.0, 5.399], [-10.797, 1.527, 5.399], [-4.319, 0.0, 5.399], [-6.478, 1.527, 5.399], [-10.812, 3.089, 7.501], [-0.036, 4.573, 7.541], [-6.455, 3.084, 7.487], [-8.626, 4.553, 7.532], [-2.164, 3.006, 7.634], [-4.29, 4.597, 7.61], [-0.02, 0.05, 9.634], [-10.776, 1.486, 9.592], [-6.521, 1.491, 9.593], [-8.682, 6.065, 9.659], [-4.32, 0.04, 9.75], [-2.167, 1.572, 9.971], [-12.688, 4.484, 11.456], [-6.638, 3.241, 11.48], [-10.752, 2.802, 11.828], [-8.748, 4.578, 11.78], [-4.783, 4.817, 11.844], [-1.604, 2.737, 12.386], [-5.601, 0.405, 13.054], [-12.475, 1.687, 13.294], [-12.792, 5.552, 13.471], [-8.994, 1.384, 13.504], [-7.017, 2.058, 13.69], [-1.79, 4.518, 14.161], [-8.008, 5.283, 14.019], [-3.68, 1.295, 13.93], [-11.125, 5.557, 15.058], [-3.828, 5.236, 15.057], [-10.172, 1.814, 15.429], [-9.524, 4.307, 15.443], [-6.138, 5.544, 15.491], [-2.075, 3.119, 15.964], [-4.253, 2.621, 15.42], [-0.638, 1.381, 16.319], [-12.703, 5.241, 16.669], [-6.209, 1.858, 16.52], [-11.917, 2.471, 16.774], [-8.452, 1.278, 16.97], [-6.53, 4.308, 17.121], [-3.218, 5.648, 17.418], [-8.785, 4.871, 17.722], [-2.286, 1.605, 18.006], [-1.568, 4.45, 17.83], [-11.029, 5.527, 18.25], [-8.958, 2.469, 18.537], [-5.647, 1.333, 18.796], [-4.901, 5.045, 18.979], [-11.284, 1.902, 18.963], [-4.03, 2.497, 19.277], [-0.645, 1.265, 19.536], [-11.622, 4.299, 19.738], [-8.24, 5.478, 20.037], [-0.998, 4.878, 20.251], [-7.328, 1.935, 20.34], [-6.592, 4.373, 20.5], [-3.265, 5.594, 20.795], [-1.179, 2.458, 21.1], [-10.677, 1.236, 21.097], [-9.95, 4.703, 21.429], [-3.483, 1.866, 21.609], [-9.121, 2.406, 21.79], [-5.855, 1.36, 22.214]]}, "structure_relaxed_in_r2scan": {"lattice_angstrom": [[0.0, 6.108, 0.0], [-12.957, 0.0, 0.0], [-4.725, 0.059, 39.74]], "species": ["S", "S", "Cu", "Cu", "S", "S", "Cu", "S", "S", "Cu", "Cu", "S", "Cu", "S", "In", "S", "In", "S", "As", "In", "As", "In", "As", "In", "In", "As", "As", "As", "In", "In", "As", "In", "In", "As", "In", "As", "In", "As", "In", "As", "In", "As", "In", "As", "In", "As", "In", "As", "In", "As", "In", "As", "In", "As", "In", "As", "In", "As", "In", "As", "In", "As", "In", "As", "In", "As", "In", "As", "In", "As", "In", "As", "In", "As", "In", "As", "In", "As", "In", "As", "As", "In", "In", "As", "S", "In", "In", "S", "S", "In", "Cu", "S", "Cu", "S", "S", "S", "Cu", "S", "S", "Cu", "Cu", "S", "S", "Cu", "S", "S", "Cu", "Cu", "S", "S", "S", "S", "Cu", "Cu", "S", "S", "S", "S", "Cu", "Cu", "S", "S", "S", "S", "Cu", "Cu", "S", "S", "S", "S", "Cu", "Cu", "S", "S"], "cartesian_positions_angstrom": [[-12.087, 4.45, -17.311], [-8.49, 5.366, -17.28], [-7.748, 1.803, -17.16], [-1.462, 4.89, -16.967], [-6.94, 4.099, -16.835], [-1.428, 2.676, -16.019], [-4.769, 1.086, -16.109], [-3.416, 5.558, -15.688], [-10.887, 1.51, -15.734], [-11.983, 5.725, -15.46], [-9.071, 0.253, -15.342], [-6.817, 1.174, -15.161], [-2.726, 2.556, -14.217], [-4.104, 4.385, -14.038], [-6.61, 3.394, -14.115], [-12.893, 4.594, -13.789], [-10.935, 3.072, -13.814], [-8.828, 4.674, -13.758], [-2.118, 1.57, -12.157], [-4.23, 0.053, -11.891], [-6.393, 1.661, -11.902], [-0.004, 6.127, -11.831], [-10.78, 1.52, -11.721], [-8.548, 0.126, -11.737], [-2.172, 2.969, -9.886], [-4.298, 4.566, -9.765], [-0.042, 4.564, -9.698], [-8.592, 4.584, -9.667], [-10.799, 3.117, -9.641], [-6.441, 3.028, -9.661], [-2.162, 1.562, -7.603], [-4.274, 6.087, -7.585], [-0.034, 6.108, -7.561], [-10.807, 1.518, -7.533], [-8.63, 0.02, -7.538], [-6.447, 1.501, -7.519], [-10.797, 3.054, -5.399], [0.0, 4.581, -5.399], [-6.478, 3.054, -5.399], [-8.638, 4.581, -5.399], [-2.16, 3.054, -5.399], [-4.319, 4.581, -5.399], [-8.638, 0.0, -3.239], [-10.797, 1.527, -3.239], [-4.319, 0.0, -3.239], [-6.478, 1.527, -3.239], [0.0, 0.0, -3.239], [-2.16, 1.527, -3.239], [-6.478, 3.054, -1.08], [-8.638, 4.581, -1.08], [-2.16, 3.054, -1.08], [-4.319, 4.581, -1.08], [-10.797, 3.054, -1.08], [0.0, 4.581, -1.08], [-4.319, 0.0, 1.08], [-6.478, 1.527, 1.08], [0.0, 0.0, 1.08], [-2.16, 1.527, 1.08], [-8.638, 0.0, 1.08], [-10.797, 1.527, 1.08], [-2.16, 3.054, 3.239], [-4.319, 4.581, 3.239], [-10.797, 3.054, 3.239], [0.0, 4.581, 3.239], [-6.478, 3.054, 3.239], [-8.638, 4.581, 3.239], [0.0, 0.0, 5.399], [-2.16, 1.527, 5.399], [-8.638, 0.0, 5.399], [-10.797, 1.527, 5.399], [-4.319, 0.0, 5.399], [-6.478, 1.527, 5.399], [-10.812, 3.088, 7.519], [-0.038, 4.578, 7.536], [-6.458, 3.078, 7.502], [-8.628, 4.555, 7.527], [-2.162, 2.99, 7.656], [-4.291, 4.59, 7.595], [-0.024, 0.058, 9.656], [-10.773, 1.49, 9.597], [-6.517, 1.483, 9.589], [-8.68, 6.066, 9.672], [-4.306, 0.03, 9.754], [-2.171, 1.59, 9.985], [-12.693, 4.453, 11.416], [-6.63, 3.242, 11.482], [-10.738, 2.801, 11.857], [-8.74, 4.578, 11.766], [-4.765, 4.805, 11.835], [-1.628, 2.735, 12.465], [-5.54, 0.394, 13.096], [-12.469, 1.675, 13.288], [-12.747, 5.534, 13.422], [-8.968, 1.377, 13.488], [-6.981, 2.045, 13.667], [-1.778, 4.566, 14.161], [-7.994, 5.288, 14.022], [-3.636, 1.302, 13.965], [-11.105, 5.549, 15.016], [-3.834, 5.225, 15.112], [-10.136, 1.915, 15.411], [-9.504, 4.306, 15.45], [-6.164, 5.592, 15.515], [-2.038, 3.147, 15.945], [-4.246, 2.659, 15.454], [-0.649, 1.389, 16.348], [-12.691, 5.228, 16.596], [-6.215, 1.834, 16.539], [-11.915, 2.446, 16.807], [-8.458, 1.286, 16.989], [-6.562, 4.332, 17.121], [-3.219, 5.653, 17.437], [-8.813, 4.892, 17.724], [-2.301, 1.634, 18.014], [-1.548, 4.48, 17.827], [-11.051, 5.507, 18.217], [-8.966, 2.459, 18.562], [-5.656, 1.352, 18.826], [-4.897, 5.023, 19.0], [-11.298, 1.905, 18.983], [-4.039, 2.523, 19.28], [-0.664, 1.284, 19.565], [-11.658, 4.28, 19.711], [-8.285, 5.456, 20.038], [-0.96, 4.931, 20.28], [-7.336, 1.919, 20.369], [-6.609, 4.395, 20.508], [-3.254, 5.584, 20.8], [-1.211, 2.454, 21.144], [-10.691, 1.224, 21.1], [-10.034, 4.705, 21.372], [-3.446, 1.867, 21.648], [-9.125, 2.397, 21.79], [-5.856, 1.349, 22.229]]}}, {"contact_face": "(100)", "contact_strains_percent": [5.6, -0.4], "area_angstrom2": 105.5, "formula": "As43Cu30In50S71", "electron_barrier_eV": -0.57, "hole_barrier_eV": 0.82, "interface_energy_J_per_m2": -0.08, "rough_electron_barriers_at_the_semiconductors_upper_and_lower_faces_from_the_field_in_its_middle_eV": [-0.51, -0.63], "k_mesh": [4, 2, 1], "largest_force_eV_per_angstrom": 0.073, "relaxation_settled": true, "thickest_mixed_layer_angstrom": 3.0, "contact_atoms": 101, "contact_atoms_over_3.6_angstrom_from_the_semiconductors": 68, "structure_from_the_learned_potential": {"lattice_angstrom": [[-8.638, 0.0, 0.0], [-4.319, -12.216, 0.0], [-2.737, -1.064, 41.983]], "species": ["S", "S", "S", "Cu", "Cu", "Cu", "Cu", "Cu", "S", "S", "S", "S", "S", "In", "S", "S", "Cu", "S", "S", "S", "In", "In", "S", "S", "In", "S", "In", "S", "As", "In", "In", "As", "As", "As", "In", "In", "As", "As", "In", "As", "In", "As", "In", "In", "In", "As", "In", "As", "In", "As", "In", "As", "In", "As", "In", "As", "In", "As", "In", "As", "In", "As", "In", "As", "In", "As", "In", "As", "In", "As", "In", "As", "In", "As", "In", "As", "In", "As", "In", "As", "In", "As", "In", "As", "In", "As", "In", "As", "In", "As", "In", "As", "As", "In", "As", "In", "As", "As", "In", "In", "In", "In", "As", "As", "In", "In", "As", "As", "S", "As", "As", "S", "In", "In", "In", "In", "S", "As", "S", "S", "S", "In", "S", "S", "S", "S", "S", "S", "S", "Cu", "Cu", "Cu", "Cu", "S", "Cu", "Cu", "S", "S", "S", "S", "S", "S", "S", "S", "S", "S", "Cu", "Cu", "Cu", "Cu", "Cu", "Cu", "S", "S", "S", "S", "S", "S", "S", "S", "S", "S", "S", "S", "Cu", "Cu", "Cu", "Cu", "Cu", "Cu", "S", "S", "S", "S", "S", "S", "S", "S", "S", "S", "S", "S", "Cu", "Cu", "Cu", "Cu", "Cu", "Cu", "S", "S", "S", "S", "S", "S"], "cartesian_positions_angstrom": [[-8.716, -8.83, -15.653], [-12.061, -9.642, -15.645], [-7.556, -5.652, -15.495], [-10.703, -7.65, -15.348], [-10.72, -11.517, -15.233], [-5.967, -1.955, -15.181], [-6.643, -11.191, -15.143], [-6.467, -7.773, -15.063], [-4.094, -4.654, -15.03], [-2.556, -1.091, -14.245], [-8.739, -10.536, -14.536], [-5.08, -9.656, -14.43], [-9.301, -5.84, -14.42], [-1.726, -3.487, -14.44], [-3.822, -6.552, -14.253], [-8.118, -0.454, -14.25], [-6.216, -4.258, -14.236], [-7.906, -2.531, -13.908], [-4.483, -1.474, -13.585], [-6.974, -7.776, -12.817], [-4.925, -6.584, -11.965], [-8.523, -5.983, -11.864], [-6.376, -4.495, -11.824], [-2.002, -4.498, -11.804], [-4.266, -12.043, -11.802], [-10.785, -10.571, -11.7], [-8.745, -12.083, -11.597], [-6.51, -10.856, -11.598], [-8.56, -1.521, -9.788], [-2.069, -3.049, -9.788], [-6.547, -9.173, -9.689], [-8.665, -7.572, -9.715], [-4.261, -1.563, -9.634], [-4.342, -7.698, -9.702], [-6.412, -3.046, -9.698], [-10.774, -9.126, -9.629], [-2.161, -4.549, -7.605], [-6.497, -4.594, -7.575], [0.007, -0.015, -7.566], [-6.468, -10.7, -7.545], [-4.319, -6.085, -7.552], [-10.788, -10.706, -7.543], [-8.67, -6.102, -7.525], [-4.298, 0.009, -7.502], [-6.478, -3.054, -5.399], [-8.638, -7.635, -5.399], [-2.16, -3.054, -5.399], [-4.319, -7.635, -5.399], [-6.478, -9.162, -5.399], [-4.319, -1.527, -5.399], [-10.797, -9.162, -5.399], [-8.638, -1.527, -5.399], [-4.319, 0.0, -3.239], [-6.478, -4.581, -3.239], [0.0, 0.0, -3.239], [-2.16, -4.581, -3.239], [-4.319, -6.108, -3.239], [-6.478, -10.689, -3.239], [-8.638, -6.108, -3.239], [-10.797, -10.689, -3.239], [-6.478, -9.162, -1.08], [-4.319, -1.527, -1.08], [-10.797, -9.162, -1.08], [-8.638, -1.527, -1.08], [-2.16, -3.054, -1.08], [-4.319, -7.635, -1.08], [-6.478, -3.054, -1.08], [-8.638, -7.635, -1.08], [-4.319, -6.108, 1.08], [-6.478, -10.689, 1.08], [-8.638, -6.108, 1.08], [-10.797, -10.689, 1.08], [-8.638, 0.0, 1.08], [-2.16, -4.581, 1.08], [-4.319, 0.0, 1.08], [-6.478, -4.581, 1.08], [-2.16, -3.054, 3.239], [-4.319, -7.635, 3.239], [-6.478, -3.054, 3.239], [-8.638, -7.635, 3.239], [-10.797, -9.162, 3.239], [-8.638, -1.527, 3.239], [-6.478, -9.162, 3.239], [-4.319, -1.527, 3.239], [-8.638, 0.0, 5.399], [-2.16, -4.581, 5.399], [-4.319, 0.0, 5.399], [-6.478, -4.581, 5.399], [-8.638, -6.108, 5.399], [-10.797, -10.689, 5.399], [-4.319, -6.108, 5.399], [-6.478, -10.689, 5.399], [-8.663, -1.705, 7.39], [-6.456, -9.056, 7.512], [-4.345, -1.616, 7.546], [-10.805, -9.121, 7.542], [-8.655, -7.593, 7.571], [-4.293, -7.561, 7.59], [-2.213, -3.161, 7.608], [-6.488, -3.155, 7.621], [-8.624, -0.007, 9.304], [-8.511, -12.172, 9.538], [-10.765, -10.8, 9.602], [-6.392, -10.665, 9.603], [-8.703, -5.992, 9.659], [-4.278, -6.006, 9.73], [-6.519, -4.562, 9.921], [-2.2, -4.4, 9.979], [-4.274, -7.962, 11.482], [-8.678, -1.399, 11.548], [-9.078, -7.844, 11.726], [-3.938, -0.546, 12.007], [-11.113, -9.838, 12.033], [-6.575, -10.77, 12.273], [-6.779, -3.195, 12.304], [-2.405, -2.661, 12.351], [-4.245, -11.806, 12.847], [-10.385, -6.12, 12.89], [-4.514, -4.246, 13.042], [-7.468, -8.513, 13.122], [-9.153, -4.281, 13.392], [-5.18, -6.759, 13.422], [-10.808, -9.79, 14.655], [-6.283, -2.405, 14.876], [-2.804, -1.646, 14.891], [-6.01, -10.656, 15.072], [-6.883, -5.778, 15.054], [-10.34, -6.763, 15.096], [-3.726, -6.866, 15.606], [-4.964, -4.223, 15.599], [-8.985, -8.688, 15.765], [-4.753, -0.516, 15.696], [-0.29, -0.191, 15.834], [-11.055, -11.492, 15.739], [-5.054, -8.726, 15.883], [-9.318, -4.242, 15.768], [-7.936, -2.326, 16.089], [-7.765, -10.683, 16.175], [-2.806, -3.292, 16.118], [-6.978, -7.42, 16.284], [-9.991, -8.595, 17.921], [-5.637, -4.582, 17.821], [-1.363, -0.431, 17.874], [-9.209, -5.324, 17.815], [-4.882, -1.324, 17.876], [-4.666, -9.503, 17.984], [-6.966, -6.54, 18.466], [-2.702, -2.47, 18.386], [-11.245, -10.617, 18.51], [-2.571, -6.596, 18.658], [-7.024, -2.493, 18.366], [-7.027, -10.672, 18.465], [-4.66, -7.777, 19.066], [-9.157, -3.672, 18.997], [-9.23, -11.854, 19.02], [-3.96, -4.578, 18.984], [-8.308, -0.438, 19.025], [-8.294, -8.601, 19.08], [-10.332, -6.513, 20.831], [-6.162, -2.511, 20.598], [-6.164, -10.67, 20.675], [-11.267, -9.769, 20.772], [-6.898, -5.732, 20.69], [-2.719, -1.675, 20.63], [-9.084, -8.586, 21.339], [-4.8, -4.522, 21.326], [-0.539, -0.47, 21.249], [-9.056, -4.541, 21.27], [-4.864, -0.484, 21.273], [-4.746, -8.565, 21.286], [-2.682, -3.375, 21.737], [-11.282, -11.441, 21.905], [-6.886, -7.409, 21.833], [-3.371, -6.506, 21.997], [-7.854, -2.51, 21.733], [-7.809, -10.666, 21.879], [-9.903, -8.557, 23.576], [-5.568, -4.428, 23.724], [-1.36, -0.542, 23.509], [-8.919, -5.351, 23.716], [-4.874, -1.298, 23.526], [-4.819, -9.388, 23.469], [-6.857, -6.5, 24.054], [-2.384, -2.663, 23.874], [-11.313, -10.605, 24.097], [-2.495, -6.457, 24.204], [-6.933, -2.411, 23.863], [-6.98, -10.661, 24.101], [-4.854, -7.688, 24.598], [-8.901, -3.502, 24.641], [-9.151, -11.818, 24.636], [-3.796, -4.375, 24.823], [-8.279, -0.5, 24.647], [-8.253, -8.618, 24.778]]}, "structure_relaxed_in_r2scan": {"lattice_angstrom": [[-8.638, 0.0, 0.0], [-4.319, -12.216, 0.0], [-2.734, -1.064, 42.025]], "species": ["S", "S", "S", "Cu", "Cu", "Cu", "Cu", "Cu", "S", "S", "S", "S", "S", "In", "S", "S", "Cu", "S", "S", "S", "In", "In", "S", "S", "In", "S", "In", "S", "As", "In", "In", "As", "As", "As", "In", "In", "As", "As", "In", "As", "In", "As", "In", "In", "In", "As", "In", "As", "In", "As", "In", "As", "In", "As", "In", "As", "In", "As", "In", "As", "In", "As", "In", "As", "In", "As", "In", "As", "In", "As", "In", "As", "In", "As", "In", "As", "In", "As", "In", "As", "In", "As", "In", "As", "In", "As", "In", "As", "In", "As", "In", "As", "As", "In", "As", "In", "As", "As", "In", "In", "In", "In", "As", "As", "In", "In", "As", "As", "S", "As", "As", "S", "In", "In", "In", "In", "S", "As", "S", "S", "S", "In", "S", "S", "S", "S", "S", "S", "S", "Cu", "Cu", "Cu", "Cu", "S", "Cu", "Cu", "S", "S", "S", "S", "S", "S", "S", "S", "S", "S", "Cu", "Cu", "Cu", "Cu", "Cu", "Cu", "S", "S", "S", "S", "S", "S", "S", "S", "S", "S", "S", "S", "Cu", "Cu", "Cu", "Cu", "Cu", "Cu", "S", "S", "S", "S", "S", "S", "S", "S", "S", "S", "S", "S", "Cu", "Cu", "Cu", "Cu", "Cu", "Cu", "S", "S", "S", "S", "S", "S"], "cartesian_positions_angstrom": [[-8.716, -8.857, -15.684], [-12.057, -9.632, -15.669], [-7.533, -5.661, -15.479], [-10.689, -7.675, -15.362], [-10.74, -11.535, -15.29], [-5.949, -1.974, -15.204], [-6.644, -11.184, -15.154], [-6.462, -7.775, -15.039], [-4.097, -4.639, -14.962], [-2.506, -1.082, -14.218], [-8.764, -10.57, -14.558], [-5.073, -9.654, -14.436], [-9.306, -5.876, -14.428], [-1.716, -3.498, -14.5], [-3.826, -6.566, -14.249], [-8.11, -0.465, -14.289], [-6.235, -4.243, -14.221], [-7.891, -2.559, -13.922], [-4.462, -1.502, -13.595], [-6.974, -7.795, -12.768], [-4.924, -6.575, -11.991], [-8.519, -5.98, -11.896], [-6.377, -4.494, -11.795], [-1.995, -4.511, -11.775], [-4.269, -12.034, -11.875], [-10.807, -10.551, -11.691], [-8.75, -12.041, -11.702], [-6.506, -10.878, -11.539], [-8.562, -1.5, -9.813], [-2.081, -3.034, -9.811], [-6.559, -9.148, -9.705], [-8.686, -7.574, -9.71], [-4.271, -1.526, -9.688], [-4.347, -7.688, -9.696], [-6.415, -3.029, -9.711], [-10.79, -9.136, -9.614], [-2.165, -4.533, -7.597], [-6.499, -4.585, -7.569], [-0.001, -0.02, -7.592], [-6.469, -10.689, -7.54], [-4.318, -6.084, -7.568], [-10.789, -10.721, -7.521], [-8.677, -6.102, -7.541], [-4.289, -0.005, -7.535], [-6.478, -3.054, -5.399], [-8.638, -7.635, -5.399], [-2.16, -3.054, -5.399], [-4.319, -7.635, -5.399], [-6.478, -9.162, -5.399], [-4.319, -1.527, -5.399], [-10.797, -9.162, -5.399], [-8.638, -1.527, -5.399], [-4.319, 0.0, -3.239], [-6.478, -4.581, -3.239], [0.0, 0.0, -3.239], [-2.16, -4.581, -3.239], [-4.319, -6.108, -3.239], [-6.478, -10.689, -3.239], [-8.638, -6.108, -3.239], [-10.797, -10.689, -3.239], [-6.478, -9.162, -1.08], [-4.319, -1.527, -1.08], [-10.797, -9.162, -1.08], [-8.638, -1.527, -1.08], [-2.16, -3.054, -1.08], [-4.319, -7.635, -1.08], [-6.478, -3.054, -1.08], [-8.638, -7.635, -1.08], [-4.319, -6.108, 1.08], [-6.478, -10.689, 1.08], [-8.638, -6.108, 1.08], [-10.797, -10.689, 1.08], [-8.638, 0.0, 1.08], [-2.16, -4.581, 1.08], [-4.319, 0.0, 1.08], [-6.478, -4.581, 1.08], [-2.16, -3.054, 3.239], [-4.319, -7.635, 3.239], [-6.478, -3.054, 3.239], [-8.638, -7.635, 3.239], [-10.797, -9.162, 3.239], [-8.638, -1.527, 3.239], [-6.478, -9.162, 3.239], [-4.319, -1.527, 3.239], [-8.638, 0.0, 5.399], [-2.16, -4.581, 5.399], [-4.319, 0.0, 5.399], [-6.478, -4.581, 5.399], [-8.638, -6.108, 5.399], [-10.797, -10.689, 5.399], [-4.319, -6.108, 5.399], [-6.478, -10.689, 5.399], [-8.66, -1.698, 7.375], [-6.45, -9.064, 7.536], [-4.339, -1.615, 7.526], [-10.802, -9.115, 7.555], [-8.646, -7.59, 7.559], [-4.294, -7.553, 7.586], [-2.204, -3.167, 7.631], [-6.484, -3.158, 7.641], [-8.64, -0.003, 9.315], [-8.517, -12.159, 9.529], [-10.774, -10.785, 9.589], [-6.404, -10.64, 9.62], [-8.676, -5.994, 9.676], [-4.26, -6.002, 9.763], [-6.5, -4.539, 9.932], [-2.176, -4.393, 9.98], [-4.264, -7.952, 11.47], [-8.71, -1.427, 11.533], [-9.072, -7.83, 11.693], [-3.983, -0.507, 11.996], [-11.116, -9.833, 12.051], [-6.605, -10.782, 12.338], [-6.79, -3.171, 12.38], [-2.439, -2.625, 12.453], [-4.258, -11.78, 12.756], [-10.384, -6.095, 12.862], [-4.505, -4.26, 13.032], [-7.463, -8.495, 13.082], [-9.16, -4.268, 13.39], [-5.181, -6.796, 13.452], [-10.822, -9.801, 14.649], [-6.268, -2.442, 14.92], [-2.777, -1.629, 14.927], [-5.999, -10.668, 15.068], [-6.866, -5.78, 15.05], [-10.326, -6.814, 15.031], [-3.701, -6.859, 15.63], [-4.943, -4.303, 15.576], [-8.992, -8.728, 15.801], [-4.734, -0.513, 15.647], [-0.297, -0.21, 15.833], [-11.057, -11.572, 15.601], [-5.047, -8.717, 15.861], [-9.357, -4.239, 15.765], [-7.936, -2.323, 16.113], [-7.782, -10.7, 16.15], [-2.815, -3.294, 16.139], [-6.992, -7.439, 16.282], [-10.005, -8.601, 17.936], [-5.607, -4.616, 17.809], [-1.363, -0.382, 17.893], [-9.212, -5.336, 17.813], [-4.884, -1.325, 17.878], [-4.642, -9.5, 17.986], [-6.895, -6.575, 18.483], [-2.709, -2.471, 18.402], [-11.277, -10.618, 18.622], [-2.538, -6.573, 18.639], [-7.026, -2.51, 18.382], [-7.043, -10.628, 18.477], [-4.629, -7.784, 19.084], [-9.148, -3.679, 18.983], [-9.268, -11.856, 19.024], [-3.948, -4.607, 18.975], [-8.318, -0.418, 19.045], [-8.288, -8.598, 19.075], [-10.315, -6.504, 20.856], [-6.174, -2.519, 20.595], [-6.177, -10.68, 20.676], [-11.251, -9.743, 20.845], [-6.869, -5.729, 20.686], [-2.739, -1.688, 20.63], [-9.073, -8.579, 21.357], [-4.776, -4.535, 21.32], [-0.561, -0.471, 21.25], [-9.056, -4.53, 21.27], [-4.852, -0.492, 21.275], [-4.753, -8.57, 21.297], [-2.693, -3.377, 21.747], [-11.275, -11.425, 21.955], [-6.88, -7.405, 21.825], [-3.351, -6.485, 22.022], [-7.851, -2.516, 21.737], [-7.806, -10.659, 21.896], [-9.908, -8.536, 23.631], [-5.586, -4.427, 23.788], [-1.36, -0.548, 23.496], [-8.899, -5.34, 23.76], [-4.856, -1.301, 23.532], [-4.852, -9.381, 23.48], [-6.843, -6.485, 24.05], [-2.482, -2.636, 23.914], [-11.327, -10.618, 24.115], [-2.455, -6.453, 24.216], [-6.921, -2.404, 23.909], [-6.99, -10.666, 24.117], [-4.899, -7.688, 24.616], [-8.912, -3.481, 24.652], [-9.148, -11.822, 24.651], [-3.786, -4.393, 24.859], [-8.287, -0.505, 24.636], [-8.274, -8.645, 24.822]]}}, {"contact_face": "(100)", "contact_strains_percent": [5.6, -0.4], "area_angstrom2": 105.5, "formula": "As50Cu29In54S58", "electron_barrier_eV": -0.51, "hole_barrier_eV": 0.76, "interface_energy_J_per_m2": 0.03, "rough_electron_barriers_at_the_semiconductors_upper_and_lower_faces_from_the_field_in_its_middle_eV": [-0.7, -0.32], "k_mesh": [4, 2, 1], "largest_force_eV_per_angstrom": 0.068, "relaxation_settled": true, "thickest_mixed_layer_angstrom": 4.5, "contact_atoms": 87, "contact_atoms_over_3.6_angstrom_from_the_semiconductors": 50, "structure_from_the_learned_potential": {"lattice_angstrom": [[0.0, 6.108, 0.0], [-17.276, 0.0, 0.0], [3.653, 2.737, 42.61]], "species": ["Cu", "Cu", "Cu", "Cu", "Cu", "Cu", "S", "S", "S", "S", "Cu", "Cu", "In", "S", "S", "Cu", "Cu", "S", "S", "S", "Cu", "S", "As", "In", "In", "In", "In", "S", "S", "As", "As", "In", "As", "In", "As", "As", "In", "In", "In", "In", "As", "As", "As", "In", "In", "As", "In", "As", "In", "As", "In", "As", "In", "As", "In", "As", "In", "As", "In", "As", "In", "As", "In", "As", "In", "As", "In", "As", "In", "As", "In", "As", "In", "As", "In", "As", "In", "As", "In", "As", "In", "As", "In", "As", "In", "As", "In", "As", "In", "As", "In", "As", "In", "As", "In", "In", "In", "As", "As", "In", "As", "As", "As", "In", "As", "In", "As", "In", "In", "As", "In", "In", "As", "In", "As", "As", "As", "In", "S", "S", "As", "S", "As", "In", "In", "As", "S", "In", "Cu", "S", "S", "In", "S", "Cu", "S", "S", "S", "S", "In", "As", "Cu", "Cu", "Cu", "Cu", "S", "S", "S", "S", "S", "S", "S", "S", "S", "S", "S", "Cu", "Cu", "Cu", "Cu", "Cu", "Cu", "S", "S", "S", "S", "S", "S", "S", "S", "S", "S", "S", "S", "Cu", "Cu", "Cu", "Cu", "Cu", "Cu", "S", "S", "S", "S", "S", "S", "S", "S", "S", "S", "S", "S"], "cartesian_positions_angstrom": [[-0.996, 2.445, -16.431], [-14.029, 5.892, -16.432], [-12.184, 2.439, -16.368], [-6.676, 2.594, -16.284], [-3.849, 5.833, -16.118], [-9.499, 5.741, -16.124], [-1.76, 5.104, -15.804], [-3.075, 2.055, -15.551], [-8.965, 2.073, -15.652], [-7.245, 5.135, -15.525], [-16.216, 5.003, -15.46], [-12.289, 5.216, -14.572], [-15.129, 2.492, -14.186], [-14.528, -0.049, -14.306], [-12.741, 3.008, -14.281], [-6.002, 4.076, -13.993], [-2.058, 3.336, -13.828], [-3.969, 4.798, -13.851], [-10.091, 5.019, -13.8], [-17.15, 4.12, -13.436], [-9.502, 2.84, -13.509], [-7.216, 2.465, -13.296], [-2.02, 1.678, -12.04], [-12.819, 0.176, -12.121], [-4.103, 0.094, -11.829], [-8.866, 5.941, -11.814], [-0.02, 6.06, -11.764], [-10.674, 1.7, -11.797], [-15.116, 1.489, -11.618], [-6.558, 1.216, -11.579], [-12.936, 4.646, -9.92], [-2.119, 3.001, -9.761], [-4.289, 4.547, -9.754], [-15.118, 3.134, -9.679], [-8.666, 4.496, -9.649], [-0.004, 4.593, -9.606], [-6.46, 3.035, -9.635], [-10.838, 3.06, -9.652], [-12.973, 6.064, -7.609], [-4.289, 6.062, -7.573], [-2.168, 1.534, -7.566], [-15.08, 1.547, -7.571], [-10.83, 1.496, -7.556], [-8.636, 6.119, -7.54], [0.004, 0.056, -7.499], [-6.453, 1.486, -7.514], [-10.797, 3.054, -5.399], [-12.957, 4.581, -5.399], [-6.478, 3.054, -5.399], [-8.638, 4.581, -5.399], [-2.16, 3.054, -5.399], [-4.319, 4.581, -5.399], [-15.116, 3.054, -5.399], [0.0, 4.581, -5.399], [-8.638, 0.0, -3.239], [-10.797, 1.527, -3.239], [-4.319, 0.0, -3.239], [-6.478, 1.527, -3.239], [0.0, 0.0, -3.239], [-2.16, 1.527, -3.239], [-12.957, 0.0, -3.239], [-15.116, 1.527, -3.239], [-6.478, 3.054, -1.08], [-8.638, 4.581, -1.08], [-2.16, 3.054, -1.08], [-4.319, 4.581, -1.08], [-15.116, 3.054, -1.08], [0.0, 4.581, -1.08], [-10.797, 3.054, -1.08], [-12.957, 4.581, -1.08], [-4.319, 0.0, 1.08], [-6.478, 1.527, 1.08], [0.0, 0.0, 1.08], [-2.16, 1.527, 1.08], [-12.957, 0.0, 1.08], [-15.116, 1.527, 1.08], [-8.638, 0.0, 1.08], [-10.797, 1.527, 1.08], [-2.16, 3.054, 3.239], [-4.319, 4.581, 3.239], [-15.116, 3.054, 3.239], [0.0, 4.581, 3.239], [-10.797, 3.054, 3.239], [-12.957, 4.581, 3.239], [-6.478, 3.054, 3.239], [-8.638, 4.581, 3.239], [0.0, 0.0, 5.399], [-2.16, 1.527, 5.399], [-12.957, 0.0, 5.399], [-15.116, 1.527, 5.399], [-8.638, 0.0, 5.399], [-10.797, 1.527, 5.399], [-4.319, 0.0, 5.399], [-6.478, 1.527, 5.399], [-2.163, 3.098, 7.493], [-6.509, 3.062, 7.513], [-10.821, 3.088, 7.53], [-17.235, 4.556, 7.555], [-4.35, 4.564, 7.562], [-15.077, 3.033, 7.576], [-8.652, 4.603, 7.588], [-12.97, 4.624, 7.602], [-2.173, 1.34, 9.484], [-17.186, 0.029, 9.654], [-6.476, 1.526, 9.665], [-8.684, 0.075, 9.713], [-10.842, 1.576, 9.702], [-4.368, 6.038, 9.739], [-12.983, 0.021, 9.786], [-15.101, 1.62, 9.852], [-2.079, 2.822, 11.544], [-6.636, 3.096, 11.745], [-0.068, 4.508, 11.765], [-10.791, 3.153, 11.791], [-4.241, 4.337, 11.857], [-8.686, 4.71, 11.918], [-12.921, 4.716, 12.028], [-15.042, 3.088, 12.122], [-6.705, 1.379, 13.54], [-1.033, 1.582, 13.55], [-1.038, 5.47, 13.825], [-10.558, 1.873, 13.928], [-3.587, 5.355, 14.005], [-12.555, 0.295, 14.103], [-8.932, 5.98, 14.258], [-14.806, 1.691, 14.434], [-3.663, 3.419, 15.232], [-6.209, 2.895, 15.348], [-1.895, 1.839, 15.631], [-14.157, 3.451, 15.755], [-11.057, 5.309, 15.78], [-16.202, 5.511, 15.818], [-7.138, 5.071, 15.877], [-12.056, 3.508, 16.626], [-0.585, 3.323, 16.85], [-2.151, 0.364, 17.313], [-5.715, 1.639, 17.395], [-13.828, 0.545, 17.516], [-2.97, 4.16, 17.763], [-8.959, 1.987, 18.0], [-14.49, 2.754, 17.941], [-11.572, 0.042, 17.955], [-17.29, 0.191, 18.161], [-7.015, 5.064, 18.176], [-11.128, 2.441, 18.328], [-16.742, 2.428, 18.317], [-15.157, 5.449, 18.512], [-9.177, 5.913, 18.6], [-5.435, 3.348, 18.522], [-12.239, 5.926, 20.204], [-0.768, 6.005, 20.29], [-6.471, 6.071, 20.194], [-13.84, 2.924, 20.163], [-2.296, 3.14, 20.177], [-8.214, 2.862, 20.097], [-11.652, 2.269, 20.784], [-0.074, 2.406, 20.729], [-5.789, 2.422, 20.773], [-14.512, 5.339, 20.78], [-2.937, 5.535, 21.002], [-8.81, 5.649, 20.922], [-9.394, 1.811, 21.396], [-15.094, 1.728, 21.255], [-3.546, 1.802, 21.104], [-11.039, 4.773, 21.346], [-16.805, 4.792, 21.364], [-5.205, 4.924, 21.317], [-12.215, 1.717, 23.116], [-0.737, 1.796, 23.022], [-6.41, 1.834, 22.978], [-13.909, 4.81, 22.995], [-2.363, 4.816, 23.111], [-8.155, 4.884, 22.998], [-11.651, 5.36, 23.731], [-0.11, 5.356, 23.636], [-5.839, 5.466, 23.558], [-14.492, 2.348, 23.55], [-2.977, 2.377, 23.589], [-8.622, 2.463, 23.601], [-10.958, 2.99, 24.125], [-16.814, 2.944, 24.179], [-5.2, 2.968, 24.157], [-9.376, 5.952, 24.259], [-15.151, 6.01, 24.076], [-3.564, 6.074, 24.168], [-12.392, 5.727, 26.103], [-0.717, 5.896, 25.912], [-6.424, 6.011, 25.751], [-14.01, 2.886, 25.882], [-2.386, 2.992, 25.991], [-8.127, 2.914, 25.932]]}, "structure_relaxed_in_r2scan": {"lattice_angstrom": [[0.0, 6.108, 0.0], [-17.276, 0.0, 0.0], [3.664, 2.736, 42.64]], "species": ["Cu", "Cu", "Cu", "Cu", "Cu", "Cu", "S", "S", "S", "S", "Cu", "Cu", "In", "S", "S", "Cu", "Cu", "S", "S", "S", "Cu", "S", "As", "In", "In", "In", "In", "S", "S", "As", "As", "In", "As", "In", "As", "As", "In", "In", "In", "In", "As", "As", "As", "In", "In", "As", "In", "As", "In", "As", "In", "As", "In", "As", "In", "As", "In", "As", "In", "As", "In", "As", "In", "As", "In", "As", "In", "As", "In", "As", "In", "As", "In", "As", "In", "As", "In", "As", "In", "As", "In", "As", "In", "As", "In", "As", "In", "As", "In", "As", "In", "As", "In", "As", "In", "In", "In", "As", "As", "In", "As", "As", "As", "In", "As", "In", "As", "In", "In", "As", "In", "In", "As", "In", "As", "As", "As", "In", "S", "S", "As", "S", "As", "In", "In", "As", "S", "In", "Cu", "S", "S", "In", "S", "Cu", "S", "S", "S", "S", "In", "As", "Cu", "Cu", "Cu", "Cu", "S", "S", "S", "S", "S", "S", "S", "S", "S", "S", "S", "Cu", "Cu", "Cu", "Cu", "Cu", "Cu", "S", "S", "S", "S", "S", "S", "S", "S", "S", "S", "S", "S", "Cu", "Cu", "Cu", "Cu", "Cu", "Cu", "S", "S", "S", "S", "S", "S", "S", "S", "S", "S", "S", "S"], "cartesian_positions_angstrom": [[-0.981, 2.472, -16.426], [-14.024, 5.901, -16.444], [-12.191, 2.412, -16.378], [-6.665, 2.587, -16.257], [-3.864, 5.805, -16.148], [-9.474, 5.808, -16.107], [-1.77, 5.228, -15.721], [-3.079, 2.093, -15.588], [-8.976, 2.065, -15.66], [-7.286, 5.24, -15.429], [-16.28, 5.025, -15.546], [-12.349, 5.198, -14.549], [-15.139, 2.482, -14.196], [-14.585, -0.1, -14.324], [-12.747, 2.951, -14.245], [-5.984, 4.076, -14.034], [-2.059, 3.346, -13.879], [-3.958, 4.804, -13.856], [-10.137, 5.023, -13.788], [-17.164, 4.127, -13.466], [-9.555, 2.827, -13.51], [-7.28, 2.603, -13.208], [-2.012, 1.68, -12.078], [-12.773, 0.312, -12.23], [-4.113, 0.123, -11.858], [-8.872, 5.928, -11.833], [-0.011, 6.05, -11.793], [-10.621, 1.724, -11.745], [-15.115, 1.478, -11.602], [-6.58, 1.209, -11.614], [-12.931, 4.71, -9.97], [-2.112, 2.982, -9.789], [-4.288, 4.543, -9.778], [-15.078, 3.154, -9.69], [-8.652, 4.501, -9.64], [-0.001, 4.585, -9.617], [-6.46, 3.007, -9.659], [-10.856, 3.101, -9.627], [-12.975, 6.05, -7.638], [-4.286, 6.048, -7.596], [-2.167, 1.531, -7.563], [-15.077, 1.553, -7.567], [-10.833, 1.496, -7.542], [-8.631, 6.127, -7.556], [0.012, 0.052, -7.522], [-6.443, 1.49, -7.503], [-10.797, 3.054, -5.399], [-12.957, 4.581, -5.399], [-6.478, 3.054, -5.399], [-8.638, 4.581, -5.399], [-2.16, 3.054, -5.399], [-4.319, 4.581, -5.399], [-15.116, 3.054, -5.399], [0.0, 4.581, -5.399], [-8.638, 0.0, -3.239], [-10.797, 1.527, -3.239], [-4.319, 0.0, -3.239], [-6.478, 1.527, -3.239], [0.0, 0.0, -3.239], [-2.16, 1.527, -3.239], [-12.957, 0.0, -3.239], [-15.116, 1.527, -3.239], [-6.478, 3.054, -1.08], [-8.638, 4.581, -1.08], [-2.16, 3.054, -1.08], [-4.319, 4.581, -1.08], [-15.116, 3.054, -1.08], [0.0, 4.581, -1.08], [-10.797, 3.054, -1.08], [-12.957, 4.581, -1.08], [-4.319, 0.0, 1.08], [-6.478, 1.527, 1.08], [0.0, 0.0, 1.08], [-2.16, 1.527, 1.08], [-12.957, 0.0, 1.08], [-15.116, 1.527, 1.08], [-8.638, 0.0, 1.08], [-10.797, 1.527, 1.08], [-2.16, 3.054, 3.239], [-4.319, 4.581, 3.239], [-15.116, 3.054, 3.239], [0.0, 4.581, 3.239], [-10.797, 3.054, 3.239], [-12.957, 4.581, 3.239], [-6.478, 3.054, 3.239], [-8.638, 4.581, 3.239], [0.0, 0.0, 5.399], [-2.16, 1.527, 5.399], [-12.957, 0.0, 5.399], [-15.116, 1.527, 5.399], [-8.638, 0.0, 5.399], [-10.797, 1.527, 5.399], [-4.319, 0.0, 5.399], [-6.478, 1.527, 5.399], [-2.166, 3.091, 7.506], [-6.509, 3.056, 7.518], [-10.822, 3.085, 7.537], [-17.238, 4.556, 7.55], [-4.353, 4.562, 7.558], [-15.086, 3.024, 7.584], [-8.652, 4.603, 7.585], [-12.976, 4.618, 7.592], [-2.181, 1.321, 9.473], [-17.19, 0.007, 9.678], [-6.478, 1.531, 9.665], [-8.684, 0.077, 9.722], [-10.846, 1.572, 9.693], [-4.378, 6.02, 9.757], [-12.99, 0.011, 9.788], [-15.106, 1.619, 9.851], [-2.093, 2.799, 11.552], [-6.659, 3.096, 11.767], [-0.065, 4.468, 11.756], [-10.8, 3.157, 11.797], [-4.249, 4.326, 11.857], [-8.699, 4.724, 11.916], [-12.929, 4.725, 12.029], [-15.021, 3.052, 12.162], [-6.72, 1.377, 13.54], [-0.984, 1.542, 13.516], [-1.066, 5.443, 13.816], [-10.552, 1.853, 13.905], [-3.623, 5.366, 14.013], [-12.576, 0.322, 14.115], [-8.939, 5.956, 14.291], [-14.818, 1.727, 14.494], [-3.63, 3.396, 15.18], [-6.162, 2.878, 15.352], [-1.81, 1.656, 15.607], [-14.104, 3.533, 15.738], [-11.065, 5.304, 15.773], [-16.222, 5.443, 15.889], [-7.115, 5.062, 15.852], [-12.058, 3.54, 16.729], [-0.557, 3.246, 16.757], [-2.154, 0.35, 17.374], [-5.714, 1.648, 17.418], [-13.809, 0.535, 17.522], [-2.892, 4.094, 17.727], [-8.926, 1.983, 18.021], [-14.433, 2.78, 17.915], [-11.556, -0.002, 17.977], [-17.278, 0.209, 18.215], [-7.01, 5.103, 18.166], [-11.106, 2.424, 18.36], [-16.707, 2.478, 18.315], [-15.132, 5.49, 18.598], [-9.167, 5.915, 18.617], [-5.431, 3.413, 18.494], [-12.212, 5.929, 20.213], [-0.775, 6.032, 20.345], [-6.496, 6.052, 20.232], [-13.825, 2.91, 20.153], [-2.339, 3.181, 20.154], [-8.189, 2.865, 20.114], [-11.62, 2.311, 20.822], [-0.107, 2.462, 20.749], [-5.842, 2.415, 20.72], [-14.489, 5.46, 20.832], [-2.94, 5.519, 21.004], [-8.834, 5.676, 20.968], [-9.377, 1.835, 21.428], [-15.116, 1.782, 21.263], [-3.607, 1.726, 20.876], [-11.022, 4.776, 21.372], [-16.81, 4.813, 21.41], [-5.22, 4.945, 21.375], [-12.223, 1.744, 23.148], [-0.808, 1.828, 23.057], [-6.393, 1.885, 22.964], [-13.893, 4.896, 22.981], [-2.37, 4.851, 23.154], [-8.153, 4.887, 23.021], [-11.64, 5.433, 23.736], [-0.128, 5.394, 23.636], [-5.821, 5.451, 23.592], [-14.542, 2.256, 23.606], [-2.956, 2.363, 23.752], [-8.611, 2.437, 23.64], [-10.951, 3.012, 24.145], [-16.837, 2.928, 24.215], [-5.154, 2.968, 24.149], [-9.374, 5.959, 24.288], [-15.178, 6.02, 24.109], [-3.575, 6.102, 24.232], [-12.377, 5.726, 26.122], [-0.723, 5.927, 25.919], [-6.433, 5.973, 25.764], [-14.041, 2.915, 25.829], [-2.369, 3.041, 26.074], [-8.096, 2.856, 25.963]]}}, {"contact_face": "(210)", "contact_strains_percent": [5.6, 0.2], "area_angstrom2": 79.1, "formula": "As36Cu20In41S39", "electron_barrier_eV": -0.3, "hole_barrier_eV": 0.55, "interface_energy_J_per_m2": 0.22, "k_mesh": [4, 2, 1], "largest_force_eV_per_angstrom": 0.063, "relaxation_settled": true, "thickest_mixed_layer_angstrom": 4.7, "contact_atoms": 59, "contact_atoms_over_3.6_angstrom_from_the_semiconductors": 33, "structure_from_the_learned_potential": {"lattice_angstrom": [[0.0, 6.108, 0.0], [-12.957, 0.0, 0.0], [0.719, 2.037, 41.254]], "species": ["Cu", "Cu", "Cu", "Cu", "In", "S", "S", "S", "S", "S", "S", "S", "S", "In", "Cu", "S", "Cu", "S", "In", "S", "In", "S", "S", "In", "As", "In", "In", "As", "As", "As", "In", "As", "In", "In", "As", "As", "In", "In", "As", "In", "As", "In", "As", "In", "As", "In", "As", "In", "As", "In", "As", "In", "As", "In", "As", "In", "As", "In", "As", "In", "As", "In", "As", "In", "As", "In", "As", "In", "As", "In", "As", "In", "As", "In", "As", "In", "As", "As", "In", "In", "As", "As", "In", "In", "As", "As", "In", "In", "As", "As", "In", "In", "As", "As", "In", "In", "S", "S", "S", "Cu", "S", "S", "Cu", "Cu", "Cu", "S", "S", "S", "Cu", "Cu", "S", "S", "S", "S", "Cu", "Cu", "S", "S", "S", "S", "Cu", "Cu", "S", "S", "S", "S", "Cu", "Cu", "S", "S", "S", "S", "Cu", "Cu", "S", "S"], "cartesian_positions_angstrom": [[-12.403, 4.599, -19.311], [-5.023, 4.09, -19.135], [-4.67, 1.725, -17.529], [-2.558, 4.764, -18.175], [-10.165, 1.012, -17.758], [-2.598, 2.54, -17.976], [-7.597, 1.046, -17.949], [-10.568, 4.446, -18.145], [-4.564, 5.618, -17.64], [-11.421, 3.024, -16.843], [-7.624, 5.773, -16.341], [-1.646, 2.174, -16.124], [-5.465, 2.646, -15.623], [-1.674, 5.585, -15.909], [-5.531, 5.015, -15.585], [-8.964, 0.696, -15.152], [-11.313, 3.662, -14.734], [-12.599, 5.452, -14.474], [-3.44, 2.102, -14.286], [-3.702, 5.534, -14.259], [-7.475, 2.432, -13.913], [-6.888, 4.78, -13.412], [-9.997, 3.062, -13.095], [-0.057, 0.179, -12.154], [-2.298, 1.612, -11.924], [-8.447, 5.785, -11.713], [-4.406, 6.005, -11.819], [-10.618, 1.352, -11.757], [-6.51, 1.456, -11.677], [-12.912, 4.666, -9.934], [-2.102, 3.136, -9.77], [-4.316, 4.534, -9.675], [-10.852, 2.978, -9.656], [-6.479, 3.039, -9.616], [-8.682, 4.443, -9.526], [-2.117, 1.561, -7.621], [-0.02, 6.049, -7.614], [-4.273, 0.024, -7.545], [-6.457, 1.489, -7.505], [-8.65, 0.031, -7.51], [-10.847, 1.487, -7.51], [-10.797, 3.054, -5.399], [0.0, 4.581, -5.399], [-6.478, 3.054, -5.399], [-8.638, 4.581, -5.399], [-2.16, 3.054, -5.399], [-4.319, 4.581, -5.399], [-8.638, 0.0, -3.239], [-10.797, 1.527, -3.239], [-4.319, 0.0, -3.239], [-6.478, 1.527, -3.239], [0.0, 0.0, -3.239], [-2.16, 1.527, -3.239], [-6.478, 3.054, -1.08], [-8.638, 4.581, -1.08], [-2.16, 3.054, -1.08], [-4.319, 4.581, -1.08], [-10.797, 3.054, -1.08], [0.0, 4.581, -1.08], [-4.319, 0.0, 1.08], [-6.478, 1.527, 1.08], [0.0, 0.0, 1.08], [-2.16, 1.527, 1.08], [-8.638, 0.0, 1.08], [-10.797, 1.527, 1.08], [-2.16, 3.054, 3.239], [-4.319, 4.581, 3.239], [-10.797, 3.054, 3.239], [0.0, 4.581, 3.239], [-6.478, 3.054, 3.239], [-8.638, 4.581, 3.239], [0.0, 0.0, 5.399], [-2.16, 1.527, 5.399], [-8.638, 0.0, 5.399], [-10.797, 1.527, 5.399], [-4.319, 0.0, 5.399], [-6.478, 1.527, 5.399], [-12.945, 4.535, 7.479], [-2.213, 3.104, 7.495], [-10.752, 3.056, 7.551], [-4.377, 4.594, 7.572], [-8.606, 4.593, 7.608], [-6.486, 3.0, 7.621], [-0.039, 0.082, 9.5], [-2.219, 1.518, 9.571], [-10.757, 1.475, 9.694], [-4.343, 6.067, 9.766], [-8.588, 6.068, 9.813], [-6.477, 1.545, 9.906], [-0.11, 4.566, 11.519], [-2.29, 3.037, 11.69], [-10.968, 3.063, 11.761], [-8.623, 4.398, 11.967], [-4.259, 4.716, 12.038], [-6.259, 3.029, 12.149], [-0.019, 6.031, 13.635], [-8.837, 5.782, 13.797], [-2.275, 1.443, 13.602], [-11.749, 2.048, 13.923], [-3.253, 5.52, 14.048], [-6.253, 1.876, 14.552], [-10.51, 4.954, 14.748], [-10.096, 2.773, 15.27], [-0.832, 2.633, 14.961], [-7.091, 5.217, 15.287], [-7.82, 2.976, 15.414], [-1.374, 4.779, 15.268], [-4.831, 4.818, 15.48], [-4.635, 2.393, 16.336], [-10.721, 5.797, 16.822], [-10.515, 1.887, 17.297], [-4.223, 6.078, 16.992], [-7.47, 6.06, 17.421], [-1.07, 1.783, 17.061], [-1.751, 5.504, 17.449], [-8.279, 2.388, 17.846], [-8.992, 4.825, 17.987], [-2.688, 2.951, 17.572], [-6.003, 2.982, 18.152], [-12.398, 4.87, 18.068], [-12.365, 2.565, 18.489], [-5.665, 5.466, 18.822], [-5.26, 1.817, 19.684], [-11.833, 5.977, 19.786], [-2.302, 6.041, 19.722], [-8.737, 1.792, 20.188], [-9.463, 5.493, 20.144], [-2.972, 2.252, 19.735], [-3.897, 4.873, 20.302], [-10.088, 3.149, 20.953], [-0.834, 2.912, 20.428], [-7.17, 4.888, 20.624], [-6.768, 2.0, 21.358], [-0.681, 5.161, 21.095], [-0.279, 2.005, 22.232], [-6.539, 5.977, 22.191]]}, "structure_relaxed_in_r2scan": {"lattice_angstrom": [[0.0, 6.108, 0.0], [-12.957, 0.0, 0.0], [0.654, 2.041, 41.291]], "species": ["Cu", "Cu", "Cu", "Cu", "In", "S", "S", "S", "S", "S", "S", "S", "S", "In", "Cu", "S", "Cu", "S", "In", "S", "In", "S", "S", "In", "As", "In", "In", "As", "As", "As", "In", "As", "In", "In", "As", "As", "In", "In", "As", "In", "As", "In", "As", "In", "As", "In", "As", "In", "As", "In", "As", "In", "As", "In", "As", "In", "As", "In", "As", "In", "As", "In", "As", "In", "As", "In", "As", "In", "As", "In", "As", "In", "As", "In", "As", "In", "As", "As", "In", "In", "As", "As", "In", "In", "As", "As", "In", "In", "As", "As", "In", "In", "As", "As", "In", "In", "S", "S", "S", "Cu", "S", "S", "Cu", "Cu", "Cu", "S", "S", "S", "Cu", "Cu", "S", "S", "S", "S", "Cu", "Cu", "S", "S", "S", "S", "Cu", "Cu", "S", "S", "S", "S", "Cu", "Cu", "S", "S", "S", "S", "Cu", "Cu", "S", "S"], "cartesian_positions_angstrom": [[-12.363, 4.616, -19.291], [-4.972, 4.067, -19.156], [-4.61, 1.731, -17.515], [-2.571, 4.79, -18.213], [-10.159, 0.997, -17.758], [-2.548, 2.564, -17.982], [-7.599, 1.024, -17.956], [-10.514, 4.407, -18.141], [-4.571, 5.628, -17.683], [-11.448, 3.023, -16.843], [-7.628, 5.763, -16.343], [-1.62, 2.173, -16.11], [-5.469, 2.653, -15.633], [-1.682, 5.598, -15.935], [-5.527, 5.023, -15.634], [-8.957, 0.72, -15.151], [-11.318, 3.673, -14.744], [-12.633, 5.433, -14.466], [-3.454, 2.103, -14.306], [-3.724, 5.521, -14.284], [-7.475, 2.437, -13.915], [-6.897, 4.785, -13.424], [-10.012, 3.12, -13.066], [-0.075, 0.2, -12.166], [-2.333, 1.605, -11.926], [-8.492, 5.761, -11.757], [-4.436, 5.994, -11.84], [-10.632, 1.373, -11.766], [-6.533, 1.444, -11.668], [-12.909, 4.678, -9.929], [-2.1, 3.134, -9.78], [-4.32, 4.536, -9.678], [-10.851, 2.984, -9.66], [-6.484, 3.037, -9.628], [-8.684, 4.455, -9.528], [-2.121, 1.563, -7.615], [-0.025, 6.048, -7.619], [-4.274, 0.02, -7.558], [-6.459, 1.491, -7.505], [-8.651, 0.031, -7.518], [-10.85, 1.489, -7.505], [-10.797, 3.054, -5.399], [0.0, 4.581, -5.399], [-6.478, 3.054, -5.399], [-8.638, 4.581, -5.399], [-2.16, 3.054, -5.399], [-4.319, 4.581, -5.399], [-8.638, 0.0, -3.239], [-10.797, 1.527, -3.239], [-4.319, 0.0, -3.239], [-6.478, 1.527, -3.239], [0.0, 0.0, -3.239], [-2.16, 1.527, -3.239], [-6.478, 3.054, -1.08], [-8.638, 4.581, -1.08], [-2.16, 3.054, -1.08], [-4.319, 4.581, -1.08], [-10.797, 3.054, -1.08], [0.0, 4.581, -1.08], [-4.319, 0.0, 1.08], [-6.478, 1.527, 1.08], [0.0, 0.0, 1.08], [-2.16, 1.527, 1.08], [-8.638, 0.0, 1.08], [-10.797, 1.527, 1.08], [-2.16, 3.054, 3.239], [-4.319, 4.581, 3.239], [-10.797, 3.054, 3.239], [0.0, 4.581, 3.239], [-6.478, 3.054, 3.239], [-8.638, 4.581, 3.239], [0.0, 0.0, 5.399], [-2.16, 1.527, 5.399], [-8.638, 0.0, 5.399], [-10.797, 1.527, 5.399], [-4.319, 0.0, 5.399], [-6.478, 1.527, 5.399], [-12.94, 4.539, 7.48], [-2.208, 3.111, 7.496], [-10.743, 3.057, 7.559], [-4.377, 4.595, 7.565], [-8.6, 4.6, 7.602], [-6.486, 2.997, 7.628], [-0.032, 0.087, 9.514], [-2.219, 1.523, 9.556], [-10.748, 1.479, 9.691], [-4.341, 6.067, 9.773], [-8.577, 6.066, 9.828], [-6.467, 1.563, 9.9], [-0.104, 4.58, 11.529], [-2.275, 3.05, 11.682], [-10.961, 3.075, 11.77], [-8.612, 4.401, 11.976], [-4.242, 4.735, 12.043], [-6.252, 3.052, 12.173], [0.027, 6.025, 13.67], [-8.843, 5.816, 13.807], [-2.242, 1.451, 13.579], [-11.739, 2.063, 13.912], [-3.257, 5.566, 14.074], [-6.214, 1.886, 14.495], [-10.52, 4.978, 14.759], [-10.137, 2.783, 15.342], [-0.824, 2.626, 14.977], [-7.141, 5.189, 15.312], [-7.807, 2.949, 15.399], [-1.378, 4.791, 15.271], [-4.855, 4.812, 15.494], [-4.64, 2.425, 16.323], [-10.742, 5.793, 16.837], [-10.522, 1.893, 17.345], [-4.256, 6.077, 16.995], [-7.46, 6.08, 17.431], [-1.062, 1.802, 17.066], [-1.771, 5.529, 17.452], [-8.281, 2.353, 17.861], [-8.983, 4.817, 17.969], [-2.705, 2.936, 17.577], [-6.026, 2.95, 18.16], [-12.402, 4.913, 18.079], [-12.349, 2.605, 18.486], [-5.652, 5.448, 18.815], [-5.246, 1.829, 19.7], [-11.769, 5.864, 19.876], [-2.283, 6.033, 19.725], [-8.756, 1.756, 20.228], [-9.449, 5.366, 20.149], [-2.979, 2.253, 19.752], [-3.883, 4.866, 20.324], [-10.118, 3.127, 20.985], [-0.847, 2.874, 20.405], [-7.151, 4.881, 20.581], [-6.77, 2.011, 21.354], [-0.647, 5.105, 21.05], [-0.301, 2.04, 22.282], [-6.556, 5.984, 22.167]]}}], "notes_on_the_results": {"notes": ["at electron barriers under 0.11 eV the Fermi level is inside r²SCAN's own conduction band, whose electrons may hold the barrier up", "in 3 of its 4 cells the two crystals have mixed, so the interface isn't abrupt: the barrier there is that of the mixed layer found, and not of the contact's own crystal and face, and the interface energy includes the heat of that reaction, as far as this thin cell and short search let it go", "the search could add or remove atoms at the chemical potentials given, as if from a reservoir, and the interface energy includes what that gained; had the two crystals been their only source, with pure elements left over, the same cells would give 0.23 J/m², or less if those elements reacted in turn"]}, "run_times": ["structure search with the learned potential PET-MAD, 6 runs (93 to 211 atoms): 623 to 1,457 s each on 16 vCPUs (AMD EPYC, Intel Xeon).", "r²SCAN relaxation in our DFT code, 3 runs (134 to 194 atoms): 241 to 294 s each on 16 vCPUs (AMD EPYC, Intel Xeon).", "r²SCAN single point in our DFT code (134 atoms): 430 s on 16 vCPUs (AMD EPYC).", "r²SCAN single point in our DFT code, 2 runs (191 to 194 atoms): 196 to 217 s each on 60 vCPUs (AMD EPYC, Intel Xeon).", "r²SCAN relaxation in our DFT code (191 atoms): 379 s on 60 vCPUs (AMD EPYC).", "r²SCAN single point in our DFT code (136 atoms): 157 s on 16 vCPUs (AMD EPYC)."]}